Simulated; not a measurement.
{"formula": "AgGaS2", "space_group": "I-42d", "property": "vacancy", "of": {"defect": "Ag vacancy", "charge": 0}, "method": {"name": "r²SCAN supercell, relaxed in a fixed cell", "program": "dft", "known_error": "In 25 pure metals the vacancy's energy was 0.3 eV from the measured one on average and up to 1.1 eV off, and five vacancies other than O's in compounds with a gap were 0.2 to 1.1 eV too low; no alloy or metallic compound was checked, and of magnetic compounds only two oxides, whose O vacancies were 0.3 and 0.9 eV too high."}, "notes": ["It is in a supercell of 64 atoms that repeats every 11.5 Å.", "In the compound the chemical potential of Ag is at most its element's, and wherever it is lower, the vacancy costs less by as much.", "This functional tends to spread holes that may really be localised, with a distortion and a deep level, and no starting structure was made to localise one.", "Only the neutral defect was calculated, though in a crystal with a gap a charged one may cost less.", "The remaining notes are on the crystal's structure and ground state.", "r²SCAN puts Cu's and Ag's filled d levels too high, so such a compound's gap is typically 0.6 to 1.1 eV too narrow, and can close."], "caution": "Some of these results are doubtful; see the notes after them.", "values": {"formation_energy_with_its_atom_put_in_its_element_eV": 1.03, "the_same_with_no_atom_moved_eV": 1.25, "element_as": "fcc Ag (space group Fm-3m)", "change_of_net_moment_muB": null}, "structure": {"cell": {"a": 5.756, "c": 10.391}, "sites": [["Ag", "4a", 0, 0, 0], ["Ga", "4b", 0, 0, 0.5], ["S", "8d", 0.2893, 0.25, 0.125]], "relaxed_in": "r²SCAN", "starting_structure": "a measured one from the Crystallography Open Database"}, "ground_state": {"method": "r²SCAN", "program": "dft", "energy_above_hull_meV_per_atom": 0, "magnetic_order": "none"}, "notes_on_the_results": {"notes": ["Relaxing moves the nearest atoms: 4 S by 0.14 Å inwards on average.", "It has no moment in this cell, where both spins share an odd number of electrons equally, though a lone vacancy would have at least one unpaired. The crystal's gap in r²SCAN is 1.57 eV, and the vacancy leaves 1.0 holes in the valence band or near it. Electrons or holes crowd the band of so small a cell, and an estimate of that, 0.12 eV, has been taken off the energy. Even so, the vacancy's energy can lie 0.5 eV from a lone one's.", "A learned potential (PET-OMat) gave DFT its first guess, and found no other low minimum by pushing the atoms around this vacancy."]}, "run_times": {"this_property": ["The learned potential PET-OMat, relaxations of a supercell with a vacancy (63 atoms, 1 defect position): 45 s on 16 vCPUs (AMD EPYC).", "r²SCAN relaxation in a fixed cell, 2 runs (9 k-points): 23 s (63 atoms, 3 steps) and 31 s (64 atoms, 5 steps) on 16 vCPUs (AMD EPYC).", "r²SCAN single point, 4 runs (63 atoms): from 20 s (9 k-points) to 42 s (9 k-points, spin-polarised) on 16 vCPUs (AMD EPYC), summing to 2.1 min.", "r²SCAN single point, 2 runs (8 atoms): 8 s (72 k-points) and 10 s (128 k-points) on 4 vCPUs (AMD EPYC).", "Together these used 61 vCPU-minutes.", "Its runs, timed or not, include those on the perfect crystal, but not any shared ones behind its element's energy."]}}